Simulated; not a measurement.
{"formula": "Cs2TlInBr6", "space_group": "Fm-3m", "property": "spin–orbit splittings at the band edges", "method": {"name": "r²SCAN with spin–orbit coupling", "program": "dft", "known_error": "In our tests on 11 semiconductors with no atom heavier than tellurium, r²SCAN's split-off energies were typically 5% under the measured ones (in Carrier and Wei, arXiv:cond-mat/0403409), while its gaps are usually too narrow, and its spin splittings have had only one test against measurement (Sakano et al., arXiv:1205.3005)."}, "notes": ["The bands, and so the gap, were made self-consistent with spin–orbit coupling, with no atom moved.", "The crystal has an inversion, which with time reversal keeps every level twofold, so no band's spins are split.", "The remaining notes are on the crystal's structure and ground state.", "Without spin–orbit coupling, the gap in r²SCAN+rVV10 of a halide of Tl or Pb is typically about 10% too narrow."], "structure": {"cell": {"a": 11.499}, "sites": [["Cs", "8c", 0.25, 0.25, 0.25], ["Tl", "4a", 0, 0, 0], ["In", "4b", 0.5, 0.5, 0.5], ["Br", "24e", 0.2675, 0, 0]], "relaxed_in": "r²SCAN+rVV10", "starting_structure": "a calculated one from the Materials Project"}, "values": {"r²SCAN_gap_without_the_coupling_eV": 1.93, "r²SCAN_gap_with_the_coupling_eV": 1.85, "valence_top_at": "X", "conduction_bottom_at": "L", "valence_spin_splitting_meV": 0, "valence_spin_splitting_coefficient_α_eV_Å": 0, "conduction_spin_splitting_meV": 0, "conduction_spin_splitting_coefficient_α_eV_Å": 0}, "ground_state": {"method": "r²SCAN+rVV10", "program": "dft", "energy_above_hull_meV_per_atom": 30, "magnetic_order": "none"}, "notes_on_the_results": {"notes": ["Without the coupling, neither edge is a threefold level that lies clear of the other bands, so no split-off energy is given."]}, "run_times": {"this_property": ["r²SCAN single point, 2 runs (10 atoms): 4 s (3×3×3 k-mesh) and 6 s (5×5×5 k-mesh) on 4 vCPUs (AMD EPYC).", "r²SCAN single point with band energies, 3 runs (10 atoms, 3×3×3 k-mesh): from 7 s (bands at 22 k-points) to 12 s (bands at 45 k-points) on 4 vCPUs (AMD EPYC), summing to 28 s.", "r²SCAN+SOC single point with band energies (10 atoms, 3×3×3 k-mesh, with a search for the band edges over many further k-points): 5 s on 16 vCPUs (AMD EPYC).", "Together these used 3.9 vCPU-minutes."]}}